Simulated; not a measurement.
{"property": "capture of carriers at a defect's level", "host": "monoclinic HfO₂", "formula": "HfO2", "space_group": "P2_1/c", "defect": "Y on a site of Hf next to an interstitial F", "symbol": "Y_Hf–F_i", "level": "(-1/-2)", "method": "Every value is calculated by DFT, and not measured, in our plane-wave PAW DFT code. Each is under its method's name: the screened hybrid HSE06; DD-r²SCAN, which is r²SCAN with a share of 1/ε∞ = 0.22 of unscreened exact exchange; the middle-range hybrid HISS; or plain r²SCAN, whose gap is too narrow. The cell has 144 sites, on r²SCAN's lattice, with one mean-value k-point and smooth cutoffs centred on 510 eV (HSE06 and HISS) and 570 eV (DD-r²SCAN and r²SCAN). Each charge's start came from a search of many sites, shapes and spins in r²SCAN and HSE06, on an earlier build. HSE06 relaxed those starts. To find two states that a downhill path joins, one charge's structure is then given the other charge and relaxed. Each method relaxed both states at those spins, and followed each along the line through the minima, with closed shells kept unpolarised. Lower electronic states were searched for at both minima's structures, and not at the other points. The points take a looser SCF tolerance than the default, which moved a test's energy by under 0.2 meV. Where the carrier leaves its orbital on the defect, the difference of the two curves is extended as a straight line. Levels have Kumagai and Oba's correction (Phys. Rev. B 89, 195205), and count from that method's own band edges. The ions beyond the cell are added, as a second vibration that a point charge displaces, to the relaxation energies, Huang–Rhys factors, light, barriers and cross-sections. Cross-sections follow Alkauskas, Yan and Van de Walle (Phys. Rev. B 90, 075202), on each method's anharmonic curves. All take HSE06's electron–phonon coupling with the bands within 26 meV of the edge, uncorrected for the cell's charge, and a point charge's Sommerfeld factor at HSE06's harmonic mean mass. That analysis is by our own code. There is no spin–orbit coupling, dispersion term, vibrational entropy or narrowing of the gap by vibrations.", "lab_check": {"result": "This kind missed most of the marks that were set before it was compared with measurements. Only its levels passed. The figures are HSE06's, mostly for Si, Ge and GaN, and no gate oxide or silicon nitride was checked.", "levels": "Passed in HSE06 and DD-r²SCAN, and missed in the other two. 55 of 57 were found, and missed by 0.13 eV on average (10% of the gap), and by up to 0.67. DD-r²SCAN's missed by 0.13, HISS's by 0.18 and r²SCAN's by 0.28. Differences within a host missed by 0.14 eV, which is 90% of their mean size, though those over 0.2 eV had the right sign in 93% of pairs. The only three in oxides (Ga₂O₃ and ZnO) were all about 0.4 eV too shallow (34 to 71% of their depth). HSE06's gaps of GaN and AlN are 8% too narrow, and the other hybrids' 5 to 16% too wide. Oxides' gaps may be further off.", "relaxation_energies": "Missed. 20 were too large by 0.17 eV on average (53% of the measured mean), as an offset and not a factor, and the other hybrids' were larger still. In GaN about 0.07 eV of that comes from how the measured ones are defined. Changes within a host were good to 28%, and those over 0.1 eV had the right sign in 96% of pairs. Ten phonon energies were 37% too low, largely as they leave out the ions beyond the cell.", "light": "Missed. All 16 energies were too low, by 0.45 eV on average (17%; DD-r²SCAN's missed by 12% and HISS's by 11%) and by up to 1.3 in ZnO, though changes over 0.2 eV within a host all had the right sign. Ten widths in GaN were within 11% on average, but their order was unreliable.", "cross_sections": "Missed badly. 30 of 44 got a value. The 16 that release under three times their relaxation energy were off by a median factor of 10, and by up to 10⁵. The other 14 were off by a median factor of about 6,000, and by up to 10¹⁰ or more, nearly all too low, as were all 7 at attractive centres.", "barriers": "Missed. The cross-sections' own had a value for only 11, which missed by 0.02 eV on average, or as much as their size. Of the 16 classical barriers on the curves, 8 were under 0.1 eV, and the rest were 0.12 to 2.3 eV. So a high barrier or a small cross-section here doesn't show that the real capture is slow."}, "known_error": "A random sample, of 69 levels of 25 defects, was repeated in HSE06 in a cell about twice as large, at one k-point. In gaps over 2 eV the levels moved by 0.3% of the gap on average, the relaxation energies by 1.5% of their mean and the barriers by 5% of theirs. In narrower gaps those were 1.3%, 7% and 27%, the last mostly in a few cases. Cross-sections typically moved under twofold, but at worst by over 10⁵ (in Ge). By the later, fuller set of those repeats, about one in nine distances between the minima, and one in seven Huang–Rhys factors, moved by 10% or more. Searching 26 crossings in all coordinates changed their barriers by about 20% of their mean, and lowered 5 by over 0.1 eV. In a small cell, VASP's HSE06 repeated 172 sums of the two relaxation energies to 0.3% of their mean in the wider gaps, and to 0.5% in the narrower. In one more it ended in another electronic state, and was 55% higher. A barrier that rests on an extended curve is rough. Searching 61 defects again, with three times the random moves, found a lower state at 7 of their 183 stable charges (4%).", "definitions": "Q is the mass-weighted distance along the straight line from the higher charge's minimum (x = 0) to the lower's (x = 1). A charge's relaxation energy is its energy at the other's structure above its own minimum. Its phonon energy is from the cell's curvature along Q about that minimum, and its Huang–Rhys factor counts the phonons in its relaxation. A barrier on the curves is the least classical energy at which the two states meet, with the carrier at its band's edge. Tunnelling or a crossing off the line can make a real activation energy far lower, and a repulsive centre's field adds to it. Marcus's is (released − λ)²/4λ, for the mean relaxation energy λ, where the two are within twofold. A capture is inverted if it releases more than the final charge's relaxation energy. Light's energies are vertical ones, between the level and that band's edge. They're given where they lie in the gap and both charges keep the carrier on the defect, and don't show that it glows. A width is at half height, for a Gaussian. It takes one vibration along the line for all those in the cell, and so is narrower than they would give wherever soft and stiff ones both take part. A cross-section is for direct capture by many phonons alone, into one final structure, and is the coefficient over √(3kT/m), with the density-of-states mass. It leaves out capture through excited or hydrogen-like states, other vibrations, Auger capture and light, so a real one can be far larger. The carrier is taken to be in its band, though many oxides trap holes by themselves. A host's atom between the sites, with an empty site beside it, has sometimes just swung aside by about 1 Å, with its bonds whole. A small v is a vacancy.", "notes_with_values_in_HSE06_unless_they_name_another_method": ["In this host HSE06 traps a hole with no defect, about 0.11 eV from its band's edge. So a defect binds one only by as much as its level is deeper than that.", "Some of these results are doubtful; see the notes after them."], "band_gap_eV": {"HSE06": 5.72, "DD-r²SCAN": 6.58, "HISS": 6.58, "r²SCAN": 4.59}, "level_above_valence_band_eV": {"HSE06": 1.53, "DD-r²SCAN": 2.0, "HISS": 2.04, "r²SCAN": 0.88}, "distance_between_the_minima_u½Å": {"HSE06": 3.37, "DD-r²SCAN": 3.4, "HISS": 3.43, "r²SCAN": 3.24}, "longest_move_of_an_atom_Å": {"HSE06": 0.25, "DD-r²SCAN": 0.24, "HISS": 0.25, "r²SCAN": 0.23}, "part_of_each_relaxation_energy_from_ions_beyond_the_cell_eV": 0.28, "states": [{"charge": -1, "net_spin_μB": 1, "structure_in_HSE06": "One Y lies on a 7-fold site of Hf, with 7 O at 2.19 to 2.38 Å and 1 F at 2.39 Å. One F lies between the sites, with 2 Hf at 2.19 to 2.40 Å, 8 O at 2.20 to 2.83 Å and 1 Y at 2.39 Å. Those two atoms are 2.39 Å apart.", "relaxation_is_a_rough_one_from_an_extended_curve_in": "HSE06 and r²SCAN", "relaxation_energy_eV": {"HSE06": 1.42, "DD-r²SCAN": 1.48, "HISS": 1.59, "r²SCAN": 1.26}, "phonon_energy_meV": {"HSE06": 30, "DD-r²SCAN": 31, "HISS": 31, "r²SCAN": 28}, "Huang_Rhys_factor": {"HSE06": 41.0, "DD-r²SCAN": 42.0, "HISS": 45.0, "r²SCAN": 38.0}}, {"charge": -2, "net_spin_μB": 0, "structure_in_HSE06": "One Y lies on a 7-fold site of Hf, with 7 O at 2.19 to 2.42 Å and 1 F at 2.43 Å. One F lies between the sites, with 2 Hf at 2.18 to 2.26 Å, 7 O at 2.32 to 2.78 Å and 1 Y at 2.43 Å. Those two atoms are 2.43 Å apart.", "relaxation_energy_eV": {"HSE06": 1.74, "DD-r²SCAN": 1.77, "HISS": 1.82, "r²SCAN": 1.56}, "phonon_energy_meV": {"HSE06": 33, "DD-r²SCAN": 33, "HISS": 34, "r²SCAN": 32}, "Huang_Rhys_factor": {"HSE06": 47.0, "DD-r²SCAN": 48.0, "HISS": 49.0, "r²SCAN": 43.0}}], "electron_capture": {"reaction": "Y_Hf–F_i(-1) + e⁻ → Y_Hf–F_i(-2)", "centre": "repulsive", "energy_released_eV": {"HSE06": 4.19, "DD-r²SCAN": 4.58, "HISS": 4.54, "r²SCAN": 3.7}, "Marcus's_barrier_eV": {"HSE06": 1.07, "DD-r²SCAN": 1.35, "HISS": 1.18, "r²SCAN": 0.93}, "emitted_light_eV": {"HSE06": 2.44, "DD-r²SCAN": 2.81, "HISS": 2.72, "r²SCAN": 2.14}, "its_width_at_0_K_eV": {"HSE06": 0.65, "DD-r²SCAN": 0.64, "HISS": 0.65, "r²SCAN": 0.62}, "absorbed_light_that_frees_the_carrier_eV": {"DD-r²SCAN": 6.06, "HISS": 6.13}, "direct_multiphonon_cross_section_at_300_K_cm²": {"HSE06": "under 1e-24", "DD-r²SCAN": "under 1e-24", "HISS": "under 1e-24", "r²SCAN": "under 1e-24"}, "in_HSE06": {"coupling_eV_per_u½Å": 0.0054, "coupling_taken_at": "Y_Hf–F_i(-1)", "Sommerfeld_factor_at_300_K": 0.009}}, "hole_capture": {"reaction": "Y_Hf–F_i(-2) + h⁺ → Y_Hf–F_i(-1)", "centre": "attractive", "energy_released_eV": {"HSE06": 1.53, "DD-r²SCAN": 2.0, "HISS": 2.04, "r²SCAN": 0.88}, "barrier_rests_on_an_extended_curve_in": "HSE06, DD-r²SCAN, HISS and r²SCAN", "barrier_on_the_curves_eV": {"HSE06": 0.0, "DD-r²SCAN": 0.07, "HISS": 0.04, "r²SCAN": 0.03}, "Marcus's_barrier_eV": {"HSE06": 0.0, "DD-r²SCAN": 0.02, "HISS": 0.02, "r²SCAN": 0.05}, "emitted_light_eV": {"DD-r²SCAN": 0.52, "HISS": 0.45}, "absorbed_light_that_frees_the_carrier_eV": {"HSE06": 3.28, "DD-r²SCAN": 3.77, "HISS": 3.86, "r²SCAN": 2.44}, "doubts_on_the_cross_section": "A value over 1.4e-14 cm² passes what s-wave scattering allows at 300 K, so it only shows that the capture is very fast.", "direct_multiphonon_cross_section_at_300_K_cm²": {"HSE06": 4e-13, "DD-r²SCAN": 8.5e-14, "HISS": 1.5e-13, "r²SCAN": 1.2e-13}, "its_range_among_the_hybrids_in_decades": 0.7, "in_HSE06": {"coupling_eV_per_u½Å": 0.019, "coupling_taken_at": "Y_Hf–F_i(-1)", "Sommerfeld_factor_at_300_K": 30.0, "coefficient_at_300_K_cm³_per_s": 2.6e-06, "cross_section_cm²": {"150 K": 8.7e-13, "450 K": 2.4e-13}, "its_activation_energy_near_300_K_eV": -0.03}}, "agreement_between_methods": {"the_level_lies": {"in the gap's lower half": "HSE06, DD-r²SCAN, HISS and r²SCAN"}, "the_lower_barrier_on_the_curves_is": {"the hole's": "HSE06, DD-r²SCAN, HISS and r²SCAN"}, "the_electron's_capture_is": {"inverted": "HSE06, DD-r²SCAN, HISS and r²SCAN"}, "the_hole's_capture_is": {"inverted": "HSE06, DD-r²SCAN and HISS", "not inverted": "r²SCAN"}, "range_of_λ_among_the_hybrids_as_percent_of_its_mean": 8}, "atoms_in_HSE06": {"orbital_that_takes_the_carrier": "By Löwdin's projections at x = 0.5 and one k-point, which can make like atoms differ, it has 56% on O2 (mostly p) and 24% on O12 (mostly p), and 6% on the half of the atoms that is furthest from the defect.", "bonds_and_near_distances_that_change_most_Å_from_-1_to_-2": ["O2–O12 2.12 → 2.42", "Hf2–F1 2.400 → 2.183", "Hf1–O2 2.171 → 2.001", "O13–Hf1 2.199 → 2.331", "O11–Hf3 2.216 → 2.329", "O2–Y1 2.350 → 2.243", "Hf4–O12 2.137 → 2.038"], "columns": "atom | place at x = 0, in Å from the defect's middle | move to x = 1, in Å | moments at x = 0 and 1, in μB | Bader charges likewise", "nearest_atoms": ["Y1 | 1.10 0.24 -0.41 | -0.06 -0.03 0.02 | 0.01 0.00 | 2.28 2.27", "F1 | -1.10 -0.24 0.41 | -0.06 0.13 0.20 | 0.06 0.00 | -0.80 -0.82", "O1 | 0.06 2.04 0.29 | 0.02 0.03 0.00 | 0.00 0.00 | -1.35 -1.35", "Hf1 | -1.72 -2.32 0.08 | 0.07 0.08 -0.03 | 0.01 0.00 | 2.79 2.77", "O2 | -0.32 -1.41 -1.30 | -0.03 0.05 0.12 | 0.62 0.00 | -0.95 -1.35", "O3 | 0.33 1.00 -2.36 | 0.01 0.00 0.01 | 0.00 0.00 | -1.37 -1.37", "O4 | 1.84 -1.27 1.08 | 0.00 -0.01 0.01 | 0.00 0.00 | -1.42 -1.42", "O5 | 2.77 1.45 -1.45 | -0.01 -0.01 0.01 | 0.00 0.00 | -1.42 -1.42", "O6 | 2.37 -1.31 -1.64 | -0.01 0.00 0.00 | 0.00 0.00 | -1.40 -1.40", "O7 | -1.09 -1.88 2.13 | 0.01 -0.01 0.01 | 0.00 0.00 | -1.35 -1.35", "O8 | 2.35 1.37 1.28 | 0.00 0.00 0.02 | 0.00 0.00 | -1.41 -1.42", "Hf2 | -2.11 -0.15 2.58 | 0.01 0.02 -0.01 | 0.00 0.00 | 2.78 2.78", "O9 | -2.85 1.37 1.23 | -0.04 0.04 0.02 | 0.00 0.00 | -1.40 -1.39", "O10 | -3.35 -1.20 1.02 | 0.00 0.01 -0.01 | 0.00 0.00 | -1.40 -1.41", "O11 | -2.36 1.42 -1.40 | 0.00 0.00 0.02 | 0.00 0.00 | -1.41 -1.41", "Hf3 | -1.36 -0.10 -2.66 | 0.08 -0.11 0.02 | -0.01 0.00 | 2.76 2.75", "O12 | -0.05 -1.56 -3.40 | 0.04 0.06 -0.18 | 0.27 0.00 | -1.20 -1.34", "O13 | -2.82 -3.85 1.21 | -0.02 -0.02 0.01 | 0.00 0.00 | -1.40 -1.41", "O14 | 0.31 -0.79 -5.93 | 0.03 -0.02 -0.10 | 0.01 0.00 | -1.36 -1.36", "Hf4 | -0.87 -2.30 -5.23 | 0.01 0.02 -0.03 | 0.01 0.00 | 2.77 2.76"]}, "curves_in_HSE06": {"columns": "x | Q in u½Å | the cell's energy in eV above its own minimum, of Y_Hf–F_i(-1) | of Y_Hf–F_i(-2). Brackets mark a point that the curve leaves out, as one charge's electrons are changing their state there or before it, and a dash one that wasn't obtained.", "points": ["-1.35 | -4.53 | 2.618 | (7.836)", "-1.01 | -3.40 | 1.417 | 5.965", "-0.68 | -2.28 | 0.614 | 4.145", "-0.34 | -1.15 | 0.150 | 2.634", "0.00 | 0.00 | 0.000 | 1.459", "0.25 | 0.84 | 0.076 | 0.821", "0.50 | 1.68 | 0.295 | 0.366", "0.75 | 2.52 | 0.642 | 0.092", "1.00 | 3.37 | (1.082) | 0.000", "1.31 | 4.41 | (1.373) | 0.144", "1.63 | 5.48 | – | 0.608", "1.95 | 6.55 | – | 1.412", "2.27 | 7.64 | – | 2.616"]}, "host_crystal": {"primitive_cell_Å": ["5.1136 0.0000 -0.0068", "0.0000 5.1816 0.0000", "-0.8647 0.0000 5.2237"], "supercell_matrix": [[-1, 2, -1], [1, 2, 1], [2, -1, -1]], "nearest_image_Å": 12.4, "means_over_directions_in_r²SCAN": {"optical_permittivity": 4.55, "static_permittivity": 17.6, "mean_longitudinal_optical_phonon_meV": 83}, "masses_of_one_band_and_valley_in_HSE06": {"electron": {"density_of_states": 1.6, "harmonic_mean": 1.3}, "hole": {"density_of_states": 3.1, "harmonic_mean": 2.7}}}, "notes_on_the_results": {"notes_with_values_in_HSE06_unless_they_name_another_method": ["This Y_Hf–F_i(-1) lies 0.11 eV above the lowest that was found at that charge, and so is metastable. The level between the two charges' lowest states is at 1.64 eV from the valence band's edge."]}, "run_times": ["HSE06 relaxation and search for lower electronic states in our DFT code, 4 runs (145 atoms): 28 to 46 s each on one H100.", "HSE06 in our DFT code: both charges' relaxations, the points of both curves, and the searches for lower electronic states (145 atoms): 239 s on one H100.", "HSE06 relaxation of the perfect supercell, and band edges in the primitive cell, in our DFT code (144 atoms): 19 s on one H200.", "HSE06 electron–phonon couplings with the band edges in our DFT code (145 atoms): 176 s on one H100.", "DD-r²SCAN in our DFT code: both charges' relaxations, the points of both curves, and the searches for lower electronic states (145 atoms): 319 s on one H100.", "DD-r²SCAN relaxation of the perfect supercell, and band edges in the primitive cell, in our DFT code (144 atoms): 26 s on one H200.", "HISS in our DFT code: both charges' relaxations, the points of both curves, and the searches for lower electronic states (145 atoms): 316 s on one H100.", "HISS relaxation of the perfect supercell, and band edges in the primitive cell, in our DFT code (144 atoms): 49 s on one H200.", "r²SCAN in our DFT code: both charges' relaxations, the points of both curves, and the searches for lower electronic states (145 atoms): 1,198 s on 32 vCPUs (Intel Xeon 6975P-C).", "r²SCAN relaxation of the perfect supercell, and band edges in the primitive cell, in our DFT code (144 atoms): 21 s on 32 vCPUs (AMD EPYC)."]}